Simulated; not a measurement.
{"formula": "Ca3Fe4Si4", "space_group": "I-43m", "property": "magnetic ordering temperature, exchange couplings and magnons", "method": {"name": "r²SCAN linear response, with a classical Monte Carlo", "program": "The DFT code and UppASD 6.0.2"}, "notes": ["The spins are turned slightly, with all the electrons free to relax, and the energy is mapped on E = −Σ J e·e over pairs of unit vectors, so a positive J favours parallel spins.", "The Curie–Weiss temperature is much rougher than an ordering temperature, and can have the wrong sign where couplings compete.", "A coupling's neighbours are the number of such pairs that an atom of its first site has, on average.", "The remaining notes are on the crystal's structure and ground state.", "r²SCAN puts the magnetic metals Cr, Fe and Co too low in energy beside many of their compounds, so one that has been made can seem unstable, most of all where that element is among its competing phases.", "r²SCAN can give a metal moments that are too large, or that the real one lacks, and can choose the wrong order."], "caution": "Some of these results are doubtful; see the notes after them.", "structure": {"cell": {"a": 7.326}, "sites": [["Ca", "6b", 0, 0.5, 0.5], ["Fe", "8c", 0.122, 0.122, 0.122], ["Si", "8c", 0.3058, 0.3058, 0.3058]], "relaxed_in": "r²SCAN", "starting_structure": "a calculated one from the Alexandria database"}, "values": {"neel_temperature_K": 405, "mean_field_temperature_K": 697, "curie_weiss_temperature_K": 352, "model_keeps_the_order": true, "magnon_bandwidth_meV": 208, "mean_spins_with_what_they_induce_μB": {"Fe": 2.4}, "chief_couplings": [{"pair": "Fe–Fe", "distance_Å": 2.53, "neighbours": 3, "spins": "parallel", "J_meV": 42.4}, {"pair": "Fe–Fe", "distance_Å": 4.52, "neighbours": 6, "spins": "opposed", "J_meV": -12.9}, {"pair": "Fe–Fe", "distance_Å": 5.82, "neighbours": 6, "spins": "parallel", "J_meV": 2.7}, {"pair": "Fe–Fe", "distance_Å": 6.34, "neighbours": 6, "spins": "opposed", "J_meV": 10.2}, {"pair": "Fe–Fe", "distance_Å": 6.34, "neighbours": 2, "spins": "opposed", "J_meV": 0.7}, {"pair": "Fe–Fe", "distance_Å": 6.83, "neighbours": 12, "spins": "opposed", "J_meV": -1.5}, {"pair": "Fe–Fe", "distance_Å": 7.33, "neighbours": 6, "spins": "parallel", "J_meV": -3.7}, {"pair": "Fe–Fe", "distance_Å": 7.83, "neighbours": 3, "spins": "parallel", "J_meV": 2.6}]}, "ground_state": {"method": "r²SCAN", "program": "dft", "energy_above_hull_meV_per_atom": 84, "magnetic_order": "antiferromagnetic"}, "notes_on_the_results": {"notes": ["In this calculation it is a metal.", "All of one atom's couplings add up to: Fe +180 meV. In such a sum each counts as positive where it favours this order. The model fades them out between 12 and 24 Å, and each sum is of the faded ones, though the chief couplings are given whole. In the model, parallel spins lie 45 meV per spin above this order, with the structure held.", "In the model this order is stable against every small turn, so no spiral, canting or other order lies lower.", "Couplings that oppose this order cancel 41% of those that favour it. The Monte Carlo's figure is sensitive to errors in that share.", "The magnons are from linear spin-wave theory without anisotropy, and long waves travel at 26 km/s. But the long waves depend too much on distant couplings for that to be given as a value. The higher magnons would be broadened by the electrons' spin flips.", "The response is on a k-mesh of 256 points, with a smearing of 0.1 eV.", "A metal's distant couplings converge slowly. In our test on 142 metals of up to 16 atoms, by the force theorem, a k-mesh 1.5 times as fine, with the couplings faded out by 36 Å, changed the mean-field temperature by a median 1%. It changed those stiffnesses and magnon speeds that we would give as values by a median 3%, and one in ten by over 14%, and it reversed the order's stability against small turns in 9 of the metals."]}, "run_times": {"this_property": ["r²SCAN single point (22 atoms, 54 k-points, spin-polarised, light settings): 16 s on 4 vCPUs (AMD EPYC).", "r²SCAN single point with exchange couplings (22 atoms, 256 k-points, spin-polarised): 27 min on 16 vCPUs (Intel Xeon).", "UppASD, classical Heisenberg Monte Carlo temperature scan with the model's ground state and spin waves (8 spins and 4,668 couplings per cell, supercells of some thousands of spins): 4.2 min on 4 vCPUs (AMD EPYC).", "Together these used 7.5 vCPU-hours."]}}